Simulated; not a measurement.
{"formula": "AlSnSbO6", "space_group": "P-31c", "property": "refractive index and optical absorption", "method": {"name": "r²SCAN by independent particles, moved to HSE06's gap, without excitons, local fields, phonons or spin–orbit coupling", "program": "dft", "known_error": "In our tests on 54 crystals with direct gaps over 1.2 eV, it missed the refractive index measured below the gap by 3% on average, while Abbe numbers were about a quarter too high, and absorption near the edge was often only half the measured."}, "notes": ["If p, d or f levels of Sb form a band edge, spin–orbit coupling mixes them, which can shrink the spread between polarisations.", "The onsets share the error of HSE06's gap. In our tests on 31 oxides and halides of Zn, Cd, Ga, In, Ge, Sn or Sb, HSE06's gap was nearly always narrower than the measured one, by 0.55 eV on average.", "The remaining notes are on the crystal's structure and ground state.", "The gap in r²SCAN is typically 20 to 30% too narrow, by our tests."], "structure": {"cell": {"a": 4.997, "c": 8.867}, "sites": [["Al", "2c", "1/3", "2/3", 0.25], ["Sn", "2b", 0, 0, 0], ["Sb", "2d", "2/3", "1/3", 0.25], ["O", "12i", 0.0113, 0.3521, 0.1323]], "relaxed_in": "r²SCAN", "starting_structure": "a calculated one from the Alexandria database"}, "values": {"refractive_index_at_long_wavelengths": 1.91, "electronic_permittivity": 3.64, "refractive_index_at_589_nm": 1.94, "refractive_index_at_589_nm_by_polarisation": {"across c": 1.96, "along c": 1.9}, "birefringence_at_long_wavelengths": 0.056, "birefringence_at_589_nm": 0.055, "abbe_number": 38, "onset_of_direct_absorption_at_1_per_μm_eV": 3.68, "onset_above_band_gap_eV": 0.12, "onset_of_direct_absorption_at_10_per_μm_eV": 5.77, "direct_absorption_at_589_nm_per_μm": 0, "efficiency_of_an_ideal_solar_cell_0.5_μm_thick_by_direct_absorption_percent": 0.6}, "ground_state": {"method": "r²SCAN", "program": "dft", "energy_above_hull_meV_per_atom": 42, "magnetic_order": "none"}, "notes_on_the_results": {"notes": ["Every transition is moved up by 1.05 eV, which makes the least direct gap 3.58 eV, as in HSE06. That is also its band gap, to within 0.02 eV.", "The transition across r²SCAN's least direct gap, at Γ, is allowed: its Kane energy 2|p|²/m is 1.52 eV, as a mean over polarisations (0.00 across c and 4.6 along c).", "Some polarisation reaches 1 per μm at 3.59 eV, and at 4.16 eV all of them do, a spread of 0.56 eV. By axis, it is first reached at 4.16 eV across c and 3.59 eV along c.", "Up to 11 eV, the mean ε₂, smoothed, has a peak of 2.8 at 7.9 eV."]}, "run_times": {"this_property": ["HSE06 single point with band energies (18 atoms, 75 k-points, bands at 3 k-points): 31 s on 16 vCPUs (AMD EPYC).", "r²SCAN single point with independent-particle optics, 2 runs (18 atoms, 144 k-points): 13 s (1 k-point for the optics, 27 empty bands) and 9.0 min (46 empty bands) on 4 vCPUs (AMD EPYC).", "Together these used 45 vCPU-minutes."]}}